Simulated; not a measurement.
{"formula": "Cr3(P2O7)2", "space_group": "P2_1/c", "property": "Bader charges", "method": {"name": "r²SCAN+U (U = 1 eV on Cr), with Bader's analysis of the density", "program": "our DFT code", "known_error": "In our tests on over 100 crystals, our DFT code's and VASP's mean charges of an element differed by 0.01 e in the median, and by about 0.3 e at most, in perchlorates, where our DFT code's match a calculation with all the electrons."}, "notes": ["Sites are numbered by element in the order of the structure's list, and are given only where an element's atoms differ by 0.05 e or more.", "A Bader charge is not an oxidation state: in a salt it's usually smaller, and in an alloy it also counts how the atoms share the space.", "Our own script averages the atoms' charges, and gives any maximum of the density on a bond between two like atoms of a non-metal or metalloid to those atoms.", "Electrons between the atoms, as in an electride, count as an atom's unless the density has a maximum there.", "The remaining notes are on the crystal's structure and ground state.", "r²SCAN+U can choose the wrong magnetic order, or give one to a crystal that really has none."], "caution": "The crystal's structure or ground state is in some doubt; see the notes after the results.", "structure": {"cell": {"a": 7.253, "b": 7.898, "c": 9.309, "beta": 110.87}, "sites": [["Cr", "2a", 0, 0, 0], ["Cr", "4e", 0.1948, 0.1334, 0.5283], ["P", "4e", 0.1099, 0.709, 0.8039], ["P", "4e", 0.3992, 0.038, 0.2925], ["O", "4e", 0.0021, 0.2057, 0.8728], ["O", "4e", 0.0284, 0.5797, 0.8893], ["O", "4e", 0.1236, 0.6188, 0.3732], ["O", "4e", 0.2642, 0.0965, 0.1298], ["O", "4e", 0.3216, 0.6483, 0.8162], ["O", "4e", 0.3696, 0.1538, 0.411], ["O", "4e", 0.3891, 0.5074, 0.19]], "relaxed_in": "r²SCAN+U (U = 1 eV on Cr)", "starting_structure": "a calculated one from the Materials Project"}, "values": {"mean_charges_e": {"Cr": 1.86, "P": 3.88, "O": -1.51}, "charges_of_unlike_sites_e": {"Cr1": 1.97, "Cr2": 1.8, "O1": -1.48, "O2": -1.51, "O3": -1.48, "O4": -1.49, "O5": -1.61, "O6": -1.5, "O7": -1.49}, "mean_basin_volumes_Å3": {"Cr": 8.7, "P": 2.8, "O": 14.6}}, "ground_state": {"method": "r²SCAN+U", "program": "our DFT code", "energy_above_hull_meV_per_atom": 46, "magnetic_order": "ferromagnetic", "kind_of_order_is_decided_in_this_method": false}, "notes_on_the_results": {"notes": ["The basins leave out 3% of the cell, where the density is under 0.001 electrons per bohr³.", "The remaining notes are on the crystal's structure and ground state.", "Another structure of this formula, one from the Materials Project in space group P-1, lies 40 meV per atom below the crystal.", "The magnetic order is undecided, since the lowest states are too close to rank with confidence.", "The ground state's Fermi level lies about 0.2 eV above a gap of about 1.7 eV, with 2 electrons between them for every 42 atoms, and about 0.2 eV below a gap of about 0.6 eV, with 2 holes between them for every 42 atoms. A functional without exact exchange, or a high symmetry, can spread out a carrier that the real crystal traps.", "The crystal comes out as a metal with its U, which suits insulators: a U favours moments, and an order of charges or orbitals that would open a gap can be missed."]}, "run_times": {"this_property": ["Our DFT code, r²SCAN+U single point with Bader charges (42 atoms, 192 k-points, spin-polarised): 3.2 min on 16 vCPUs (AMD EPYC)."]}}